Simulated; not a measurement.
{"formula": "GdSi", "space_group": "Pnma", "property": "relaxed structure and ground state", "method": {"name": "PBE", "program": "dft", "in_general": "The crystal is relaxed with density functional theory in a plane-wave PAW code, using PBE, a GGA functional, with spin. DFT starts from a learned potential's guess (PET-MAD or PET-OMat) where that lies near the starting structure, and from the starting structure too where the guess goes far. A few collinear magnetic orders are tried wherever a moment survives, and the relaxation keeps the starting symmetry unless such an order lowers it. All this is at 0 K, for perfectly ordered crystals, without zero-point energy, spin–orbit coupling, a Hubbard U or long-range dispersion forces."}, "structure": {"cell": {"a": 8.017, "b": 3.867, "c": 5.764}, "sites": [["Gd", "4c", 0.1791, 0.25, 0.1143], ["Si", "4c", 0.037, 0.25, 0.6263]], "relaxed_in": "PBE", "starting_structure": "a measured one from the Crystallography Open Database", "before_relaxation": {"space_group": "Pnma", "cell": {"a": 7.973, "b": 3.858, "c": 5.753}, "sites": [["Gd", "4c", 0.1791, 0.25, 0.1143], ["Si", "4c", 0.0371, 0.25, 0.6269]]}}, "values": {"volume_Å3_per_atom": 22.34, "density_g_per_cm3": 6.89, "formation_energy_eV_per_atom": -0.81, "band_gap_eV": 0.0, "magnetic_order": "antiferromagnetic", "net_spin_moment_μB_per_formula_unit": 0.0, "largest_atomic_spin_moment_μB": 7.05}, "measured": ["Measured at an unlisted temperature: a = 7.973 Å, b = 3.858 Å and c = 5.753 Å (Nagaki and Simon, Acta Crystallographica C, 1990; COD 9007791). The relaxed volume is 1.0% larger. In the measured cell, the relaxed fractional coordinates put every atom within 0.01 Å of its measured place."], "notes_on_the_results": {"notes": ["Relaxed GdSi: space group Pnma, 8 atoms in the primitive cell, 22.34 Å³ per atom, 6.89 g/cm³", "Neighbours: Gd has 7 Si at 2.99 to 3.19 Å and 6 Gd (4 at 3.65 and 2 at 3.70 Å). Si has 2 Si at 2.49 Å (102° apart) and 7 Gd at 2.99 to 3.19 Å.", "Formation energy: −0.810 eV per atom, from hcp Gd (space group P6_3/mmc, antiferromagnetic in PBE, unlike the real metal) and Si (space group Fd-3m).", "Magnetism: antiferromagnetic, with no net moment. Spins are opposed in half of the Gd–Gd pairs at 3.65 Å and in half at 3.70 Å. The moments within atomic spheres, whose radii are about 0.4 of each atom's shortest bond and so grow with it, are Gd ±7.05 μB.", "This is the lowest state found from 13 collinear starts. On the structure relaxed from parallel spins, rougher runs with fewer k-points give the states these energies in meV per Gd, by the share of Gd–Gd pairs that are opposed: this order (half at 3.65 Å, half at 3.71 Å, all at 4.29 Å, none at 5.76 Å and all at 5.80 Å), −9.0; half at 3.65 Å, half at 3.71 Å, none at 4.29 Å, none at 5.76 Å and none at 5.80 Å, −6.4; half at 3.65 Å, half at 3.71 Å, half at 4.29 Å, none at 5.76 Å and half at 5.80 Å, −4.4; half at 3.65 Å, half at 3.71 Å, all at 4.29 Å, all at 5.76 Å and none at 5.80 Å, −1.1; parallel, 0; all at 3.65 Å, none at 3.71 Å, all at 4.29 Å, none at 5.76 Å and all at 5.80 Å, +9.8. With each relaxed and with the full k-points, this state lies 7.4 meV per Gd below parallel spins. The list leaves out further states, from −0.3 up.", "Band gap (PBE): none, so it is a metal. The density of states at the Fermi level, averaged over about 0.1 eV, is 0.47 per eV per atom."]}, "run_times": {"this_calculation": ["PBE single point, 11 runs (8 atoms, spin-polarised): from 6 s (200 k-points, light settings) to 32 s (500 k-points) on 4 vCPUs, summing to 2.3 min.", "PBE single point, 11 runs (16 atoms, spin-polarised): from 6 s (96 k-points, light settings) to 38 s (90 k-points, light settings) on 16 vCPUs, summing to 3.1 min.", "PBE relaxation, 3 runs (spin-polarised, 5 steps): from 7 s (8 atoms, 210 k-points) to 22 s (16 atoms, 120 k-points) on 16 vCPUs (AMD EPYC), summing to 43 s.", "PBE single point with band energies (16 atoms, 250 k-points, bands at 192 k-points, spin-polarised): 77 s on 16 vCPUs (Intel Xeon).", "Together these used 90 vCPU-minutes."]}}